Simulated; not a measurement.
{"formula": "La2ZrN2S2", "space_group": "I4/mmm", "property": "refractive index and optical absorption", "method": {"name": "r²SCAN by independent particles, moved to HSE06's gap, without excitons, local fields, phonons or spin–orbit coupling", "program": "dft", "known_error": "In our tests on 54 crystals with direct gaps over 1.2 eV, it missed the refractive index measured below the gap by 3% on average, while Abbe numbers were about a quarter too high, and absorption near the edge was often only half the measured."}, "notes": ["r²SCAN misplaces the f levels of La, so the transitions from or to them are unreliable.", "The onsets share the error of HSE06's gap. In our tests on 150 semiconductors to which it gave 1 to 4 eV, HSE06 missed the measured gap by 0.3 eV on average, and was up to about 1 eV too narrow in ionic ones."], "caution": "Some of these results are doubtful; see the notes after them.", "structure": {"cell": {"a": 4.272, "c": 14.745}, "sites": [["La", "4e", 0, 0, 0.3808], ["Zr", "2a", 0, 0, 0], ["N", "4c", 0, 0.5, 0], ["S", "4e", 0, 0, 0.1778]], "relaxed_in": "r²SCAN", "starting_structure": "a calculated one from the Alexandria database"}, "values": {"refractive_index_at_long_wavelengths": 2.76, "electronic_permittivity": 7.6, "refractive_index_at_589_nm": 2.93, "refractive_index_at_589_nm_by_polarisation": {"across c": 2.88, "along c": 3.02}, "birefringence_at_long_wavelengths": 0.053, "birefringence_at_589_nm": 0.137, "abbe_number": null, "onset_of_direct_absorption_at_1_per_μm_eV": 1.67, "onset_above_band_gap_eV": 0.02, "onset_of_direct_absorption_at_10_per_μm_eV": 3.16, "direct_absorption_at_589_nm_per_μm": 4.2, "efficiency_of_an_ideal_solar_cell_0.5_μm_thick_by_direct_absorption_percent": 28.8}, "ground_state": {"method": "r²SCAN", "program": "dft", "energy_above_hull_meV_per_atom": 29, "magnetic_order": "none"}, "notes_on_the_results": {"notes": ["Every transition is moved up by 0.62 eV, which makes the least direct gap 1.65 eV, as in HSE06. That is also its band gap.", "The transition across r²SCAN's least direct gap, at Γ, is allowed: its Kane energy 2|p|²/m is 1.20 eV, as a mean over polarisations (1.8 across c and 0.00 along c). That is summed over the 2 transitions within about 0.03 eV of the lowest.", "Some polarisation reaches 1 per μm at 1.66 eV, and at 2.01 eV all of them do, a spread of 0.35 eV. By axis, it is first reached at 1.66 eV across c and 2.01 eV along c.", "Up to 9 eV, the mean ε₂, smoothed, has peaks of 1.3 at 1.9 eV, 10 at 6.3 eV and 8.7 at 7.8 eV.", "Light of 589 nm lies above the direct gap, so the index there is the real part of a complex one, which we haven't tested and which can change fast with the wavelength. The mean index rises by 0.0895 from 656 to 486 nm, for an Abbe number of 21.5, which doesn't count, since the crystal absorbs at or near those wavelengths.", "Sunlight (AM1.5G) offers 24.1 mA/cm² above the band gap of 1.65 eV, of which a film 500 nm thick on a mirror, with no reflection at its front, absorbs 23.2. With only the radiative loss of a perfect absorber with that gap, a film's efficiency would be 28.8%.", "Spin–orbit coupling, which is left out, narrows the band gap by 0.06 eV, and may move the onsets by as much.", "The remaining notes are on the crystal's structure and ground state.", "At its size, the gap in r²SCAN is typically 20 to 40% too narrow, by our tests, and can be under half the real one."]}, "run_times": {"this_property": ["HSE06 single point with band energies (7 atoms, 147 k-points, bands at 1 k-point): 21 s on 16 vCPUs (AMD EPYC).", "r²SCAN single point with independent-particle optics, 2 runs (7 atoms, 147 k-points): 7 s (1 k-point for the optics, 40 empty bands) and 54 s (56 empty bands) on 4 vCPUs (AMD EPYC).", "Together these used 9.7 vCPU-minutes."]}}